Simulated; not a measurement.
{"formula": "Sc5Ga3", "space_group": "C2/m", "property": "Bader charges", "method": {"name": "r²SCAN, with Bader's analysis of the density", "program": "our DFT code", "known_error": "In our tests on over 100 crystals, our DFT code's and VASP's mean charges of an element differed by 0.01 e in the median, and by about 0.3 e at most, in perchlorates, where our DFT code's match a calculation with all the electrons."}, "notes": ["Sites are numbered by element in the order of the structure's list, and are given only where an element's atoms differ by 0.05 e or more.", "A Bader charge is not an oxidation state: in a salt it's usually smaller, and in an alloy it also counts how the atoms share the space.", "Our own script averages the atoms' charges, and gives any maximum of the density on a bond between two like atoms of a non-metal or metalloid to those atoms.", "Electrons between the atoms, as in an electride, count as an atom's unless the density has a maximum there."], "caution": "The crystal's structure or ground state is in some doubt; see the notes after the results.", "structure": {"cell": {"a": 8.053, "b": 13.935, "c": 5.958, "beta": 91.52}, "sites": [["Sc", "4g", 0, 0.1499, 0], ["Sc", "4h", 0, 0.1825, 0.5], ["Sc", "4i", 0.2667, 0, 0.2634], ["Sc", "8j", 0.1236, 0.3798, 0.2415], ["Ga", "4i", 0.0943, 0, 0.6961], ["Ga", "8j", 0.2, 0.2989, 0.783]], "relaxed_in": "r²SCAN", "starting_structure": "a calculated one from the Materials Project"}, "values": {"mean_charges_e": {"Sc": 1.31, "Ga": -2.18}, "charges_of_unlike_sites_e": {"Sc1": 1.42, "Sc2": 1.41, "Sc3": 1.24, "Sc4": 1.24}, "mean_basin_volumes_Å3": {"Sc": 14.3, "Ga": 31.9}}, "ground_state": {"method": "r²SCAN", "program": "our DFT code", "energy_above_hull_meV_per_atom": 9, "magnetic_order": "ferromagnetic", "kind_of_order_is_decided_in_this_method": false}, "notes_on_the_results": {"notes": ["The remaining notes are on the crystal's structure and ground state.", "DFT often gives a metal weak moments that the real one lacks, so this one's may not be real."]}, "run_times": {"this_property": ["Our DFT code, r²SCAN single point with Bader charges (16 atoms, 288 k-points, spin-polarised): 80 s on 16 vCPUs (AMD EPYC)."]}}